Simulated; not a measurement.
{"formula": "TaAl3", "space_group": "I4/mmm", "property": "barrier to an atom's migration", "of": {"atom": "Al", "mechanism": "vacancy", "path": "the easiest"}, "method": {"name": "r²SCAN in a supercell, on paths from nudged elastic bands in the learned potential PET-MAD", "program": "The DFT code, with UPET 0.3.1 and ASE 3.30 for the paths", "known_error": "For vacancies in eight pure metals in our tests, plain r²SCAN missed measured barriers by 0.12 eV on average."}, "notes": ["The barrier is the least energy, above the lowest form of one isolated vacancy, at which the hops that were found join into an endless path. The energy to make the vacancy, its binding to other defects, and zero-point motion are left out.", "The supercell has 64 atoms and repeats every 10.8 Å, with the crystal's lattice held. The vacancy is neutral, since the crystal is a metal.", "The potential's own values and the size corrections come from structures that the learned potential PET-MAD relaxed and DFT didn't. The potential was trained on r²SCAN.", "Each energy has its own size correction, for the strain between the defect and its periodic copies, which the potential finds in a cell of 320 atoms.", "An element's sites are numbered in the order in which the structure lists them.", "Fixed settings of the search for hops, unless a run says otherwise: BFGS relaxes the defect's forms to 0.015 eV/Å or for 150 steps, whichever comes first. A band starts with 5 to 9 images between its ends, and has springs of 1 eV/Å² and the improved tangent. FIRE moves it to 0.3 eV/Å or for 25 steps, and then, with its top image climbing and looser limits for the others, to 0.04 eV/Å or for 80 steps. A band that passes a resting place is split there. A top image that hasn't settled is then moved on its own, by BFGS. A hop is given up if its ends relax to other places, if over 0.12 eV/Å is left on its top image, or if an atom jumps over 2.2 Å between images. In a larger cell BFGS relaxes each form and saddle to 0.01 eV/Å or for 110 steps, with a saddle kept from moving along its band. Any band still running 120 minutes into the search is stopped, and so is any relaxation at 180 minutes.", "Fixed settings of DFT's correction of a hop: it takes up to 10 quasi-Newton steps, which start from the potential's force constants and move no atom over 0.2 Å. They end once the next is predicted to change the energy by under 0.02 eV, or 0.06 after the last that is allowed, and that change is added. A saddle whose first forces reach 0.15 eV/Å (rms) is also tested by a step off it, if any step is left.", "The values leave out spin–orbit coupling."], "caution": "Some of these results are doubtful; see the notes after them.", "values": {"barrier_eV": 1.19, "path_crosses_the_crystal": "in the ab plane", "hops_calculated_in_DFT": [{"between": "Al2 and Al2", "length_Å": 2.71, "direction": "along ⟨110⟩", "saddle_above_the_lowest_form_eV": 1.19}], "neighbours_of_the_moving_atom": {"at_the_limiting_saddle": "2 Ta at 2.61 Å and 6 Al at 2.63 to 2.93 Å", "nearest_other_atom_there": "Al at 3.64 Å", "nearest_Ta_there_had_they_not_moved": "2.52 Å", "nearest_Ta_when_it_is_on_its_lattice_site": "4 at 2.86 Å"}, "size_correction_in_the_barrier_eV": -0.05, "by_the_learned_potential_alone": {"barrier_eV": 1.12, "energies_along_the_limiting_hop_without_size_correction_eV": [0.32, 0.59, 1.01, 1.17, 1.01, 0.59, 0.32], "limiting_hop_bows_by_Å": 0.0}}, "structure": {"cell": {"a": 3.836, "c": 8.504}, "sites": [["Ta", "2a", 0, 0, 0], ["Al", "2b", 0, 0, 0.5], ["Al", "4d", 0, 0.5, 0.25]], "relaxed_in": "r²SCAN", "starting_structure": "a measured one from the Crystallography Open Database"}, "ground_state": {"method": "r²SCAN", "program": "dft", "energy_above_hull_meV_per_atom": 0, "magnetic_order": "none"}, "notes_on_the_results": {"notes": ["As the potential relaxes it, without DFT, the vacancy is lowest at Al1. It is 0.31 eV higher at Al2.", "For the vacancy, DFT's energy is that of a structure which the potential relaxed and DFT didn't, since DFT's forces on it were already small. Only hops between Al's own sites were tried, though in an alloy a path through another element's may be lower.", "On the potential's vacancy and saddle, r²SCAN found forces of 0.07 eV/Å (rms). Relaxing the saddle in r²SCAN moved atoms by up to 0.03 Å. That took 1 step for the saddle.", "Joining hops into one network in all three directions takes 1.39 eV, by a calculation that rests partly on structures which only the potential relaxed.", "In the supercell the potential has 1.17 eV for the saddle that limits its own easiest path, and on the same structures, with no atom moved, a second potential, PET-OMat, has 1.06 eV.", "The search follows a limited number of forms and hops, and can miss a lower path. Of 4 candidate hops, 2 were followed to a saddle."]}, "run_times": {"this_property": ["The learned potential PET-MAD, relaxations and nudged elastic bands for a vacancy's hops (63 atoms, at least 2 paths, minima and saddles relaxed again with 319 atoms): 1.8 min on 16 vCPUs (AMD EPYC).", "The learned potential PET-MAD, finite-difference Hessian to precondition DFT's steps, 2 runs (63 atoms): 36 to 37 s each on 4 vCPUs (AMD EPYC).", "r²SCAN single point, 3 runs (63 atoms, 75 k-points): 12 to 29 s each on 16 vCPUs (AMD EPYC), summing to 65 s.", "Together these used 51 vCPU-minutes."]}}